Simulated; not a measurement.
{"formula": "C9H19ClN2O2S2Si", "space_group": "Pc", "property": "refractive index and optical absorption", "method": {"name": "r²SCAN+rVV10 by independent particles, moved to HSE06's gap, without excitons, local fields, phonons or spin–orbit coupling", "program": "dft", "known_error": "In our tests on three crystals of molecules or rare-gas atoms the refractive index was 6 to 9% too high, partly because their relaxed cells are denser than the measured ones."}, "notes": ["Local fields, which are strong in a molecule or a molecular ion, would lower the index most along its bonds, and can halve the birefringence, though they hardly changed a carbonate's.", "The onsets rest on HSE06's gap, which is too narrow in such crystals, and leave out excitons, which lower a real edge and so take back much of that error, or reverse it. In our two tests, that gap lay 0.3 and 0.4 eV above the measured edge of absorption.", "The remaining notes are on the crystal's structure and ground state.", "In a crystal of molecules, the gap in r²SCAN+rVV10 was typically 35 to 45% narrower than by G₀W₀ in our tests."], "structure": {"cell": {"a": 7.861, "b": 9.21, "c": 12.449, "beta": 127.83}, "sites": [["N", "2a", 0.0071, 0.1456, 0.0055], ["N", "2a", 0.1886, 0.2661, 0.3068], ["H", "2a", 0.0119, 0.4355, 0.3101], ["H", "2a", 0.049, 0.0861, 0.3253], ["H", "2a", 0.0991, 0.1853, 0.8823], ["H", "2a", 0.2036, 0.0241, 0.6318], ["H", "2a", 0.1984, 0.3123, 0.0151], ["H", "2a", 0.2876, 0.1506, 0.4831], ["H", "2a", 0.3131, 0.1348, 0.0538], ["H", "2a", 0.3067, 0.0526, 0.3691], ["H", "2a", 0.3042, 0.4211, 0.5564], ["H", "2a", 0.5215, 0.4675, 0.1002], ["H", "2a", 0.5577, 0.3416, 0.6227], ["H", "2a", 0.5571, 0.1657, 0.3219], ["H", "2a", 0.586, 0.0608, 0.8654], ["H", "2a", 0.6032, 0.1894, 0.4802], ["H", "2a", 0.6847, 0.1177, 0.0306], ["H", "2a", 0.8629, 0.2769, 0.2198], ["H", "2a", 0.9575, 0.0795, 0.4762], ["H", "2a", 0.9582, 0.0087, 0.6096], ["H", "2a", 0.9463, 0.4014, 0.1491], ["Si", "2a", 0.5578, 0.4477, 0.8035], ["C", "2a", 0.0322, 0.0004, 0.559], ["C", "2a", 0.1652, 0.1977, 0.9887], ["C", "2a", 0.2098, 0.1309, 0.3756], ["C", "2a", 0.3497, 0.3206, 0.3142], ["C", "2a", 0.4788, 0.435, 0.6291], ["C", "2a", 0.5631, 0.2456, 0.39], ["C", "2a", 0.6395, 0.155, 0.9325], ["C", "2a", 0.824, 0.2162, 0.9424], ["C", "2a", 0.9894, 0.35, 0.2415], ["O", "2a", 0.3238, 0.4399, 0.2533], ["O", "2a", 0.8038, 0.3381, 0.8864], ["S", "2a", 0.4252, 0.2866, 0.8594], ["S", "2a", 0.7689, 0.3792, 0.4392], ["Cl", "2a", 0.6688, 0.0057, 0.6946]], "relaxed_in": "r²SCAN+rVV10", "starting_structure": "a measured one from the Crystallography Open Database"}, "values": {"refractive_index_at_long_wavelengths": 1.68, "electronic_permittivity": 2.83, "refractive_index_at_589_nm": 1.71, "refractive_index_at_589_nm_by_polarisation": {"at 26° from c": 1.64, "at 12° from a": 1.74, "along b": 1.74}, "birefringence_at_long_wavelengths": 0.098, "birefringence_at_589_nm": 0.105, "abbe_number": 41, "onset_of_direct_absorption_at_1_per_μm_eV": 4.95, "onset_above_band_gap_eV": 0.13, "onset_of_direct_absorption_at_10_per_μm_eV": 5.59, "direct_absorption_at_589_nm_per_μm": 0, "efficiency_of_an_ideal_solar_cell_0.5_μm_thick_by_direct_absorption_percent": 0.0}, "ground_state": {"method": "r²SCAN+rVV10", "program": "dft", "energy_above_hull_meV_per_atom": 190, "magnetic_order": "none"}, "notes_on_the_results": {"notes": ["Every transition is moved up by 0.98 eV, which makes the least direct gap 4.83 eV, as in HSE06. That is also its band gap.", "The transition across r²SCAN+rVV10's least direct gap, at Γ, is forbidden or nearly so: its Kane energy 2|p|²/m is under 0.01 eV. The first transition at that point whose mean Kane energy is 1 eV or more lies 1.40 eV higher.", "Some polarisation reaches 1 per μm at 4.92 eV, and at 5.13 eV all of them do, a spread of 0.21 eV. The first polarisation lies at 19° from c and the last perpendicular to the ab plane, 58° apart.", "Up to 12 eV, the mean ε₂, smoothed by 0.1 eV, has 5 peaks, of which the lowest in energy and the most prominent are 0.53 at 5.3 eV, 2.3 at 6.4 eV, 3.3 at 8.6 eV and 2.9 at 9.5 eV."]}, "run_times": {"this_property": ["HSE06 single point with band energies (72 atoms, 8 k-points, bands at 7 k-points): 29 s on 32 vCPUs (AMD EPYC).", "r²SCAN+rVV10 single point with independent-particle optics (72 atoms, 36 k-points, 273 bands, k·p interpolation between the k-points): 3.1 min on 16 vCPUs (Intel Xeon).", "r²SCAN+rVV10 single point with independent-particle optics (72 atoms, 36 k-points, 1 k-point for the optics, 108 empty bands): 76 s on 16 vCPUs (Intel Xeon).", "Together these used 85 vCPU-minutes."]}}